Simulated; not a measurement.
{"material": "amorphous Ge₃₅S₃₅Te₃₀", "nominal_atomic_percent": {"Ge": 35.0, "S": 35.0, "Te": 30.0}, "how_its_cells_were_made": "A learned potential (a NEP) cooled 6 melts of about 100 atoms (starting temperature 1200 K) at 0.7 K/ps, under 0.3 GPa, and another, PET-MAD, annealed them. VASP, in r²SCAN+rVV10 without spin, then relaxed each glass's atoms and volume at 0 K. The melts were cooled under a load, which was chosen to bring six trial glasses near their measured densities. So fast a quench leaves more disorder than a real glass has, and the composition may really crystallise or unmix.", "cell": "Number 3 of 6. One cell's values scatter about the glass's.", "atoms_in_the_cell": {"Ge": 35, "S": 35, "Te": 30}, "structure": {"method": "A learned potential's quench, last relaxed in r²SCAN+rVV10 by our DFT code.", "cubic_cell_side_angstrom": 14.394, "positions_angstrom": {"Ge": [[1.1, 5.6, 6.75], [12.6, 0.48, 10.87], [5.55, 0.5, 6.33], [14.28, 11.43, 5.86], [9.13, 8.04, 7.38], [5.42, 1.53, 10.68], [13.96, 2.75, 8.8], [8.74, 8.81, 1.8], [5.85, 10.88, 12.37], [1.87, 10.04, 7.08], [3.59, 12.34, 5.14], [2.2, 9.77, 10.84], [9.52, 3.05, 3.89], [14.27, 9.74, 14.37], [10.2, 10.37, 5.33], [12.63, 13.01, 3.43], [1.61, 11.38, 2.49], [7.4, 0.74, 8.09], [13.75, 3.91, 10.98], [11.99, 12.41, 13.42], [5.46, 1.96, 14.0], [1.05, 2.22, 0.79], [9.01, 14.33, 5.35], [11.84, 3.88, 1.49], [2.32, 5.5, 9.84], [4.61, 12.08, 8.35], [3.61, 14.21, 1.87], [8.2, 8.82, 10.68], [10.64, 3.09, 9.37], [4.2, 5.62, 4.91], [6.75, 12.47, 1.88], [0.72, 5.14, 3.11], [8.42, 3.41, 0.56], [7.84, 5.98, 4.61], [3.98, 3.67, 8.31]], "S": [[8.91, 1.89, 2.1], [3.03, 10.46, 4.19], [4.98, 1.63, 1.76], [10.51, 1.6, 5.22], [3.08, 6.6, 6.61], [11.14, 4.53, 3.52], [8.51, 6.47, 2.51], [2.49, 12.46, 7.11], [0.9, 10.41, 9.18], [5.98, 7.03, 5.17], [5.65, 12.34, 6.12], [13.74, 10.92, 3.69], [7.83, 7.32, 9.03], [1.49, 9.3, 1.39], [14.12, 0.55, 9.25], [9.05, 13.72, 7.48], [7.05, 0.61, 4.58], [12.08, 3.12, 7.65], [0.42, 6.27, 8.73], [1.16, 4.94, 11.77], [8.3, 9.88, 6.48], [9.55, 6.35, 6.0], [3.02, 14.24, 4.09], [7.56, 3.79, 4.67], [10.51, 1.09, 10.35], [7.65, 1.87, 13.52], [6.89, 10.6, 10.37], [12.47, 12.68, 11.23], [10.36, 4.28, 14.23], [3.8, 1.49, 9.18], [4.48, 0.65, 12.52], [4.44, 12.28, 1.29], [13.89, 11.94, 0.12], [1.81, 0.05, 0.61], [7.03, 0.07, 10.21]], "Te": [[12.91, 13.78, 6.02], [12.03, 8.35, 0.24], [11.43, 5.15, 10.79], [13.42, 2.04, 12.75], [13.82, 6.41, 5.0], [3.08, 6.16, 2.61], [1.54, 2.97, 7.04], [11.59, 8.33, 8.22], [4.04, 8.03, 10.08], [7.66, 7.43, 12.82], [9.83, 12.41, 3.73], [4.35, 3.1, 5.34], [10.78, 14.36, 0.19], [6.67, 5.33, 1.07], [8.23, 3.34, 8.35], [10.26, 10.4, 13.75], [3.43, 11.82, 11.92], [7.52, 12.4, 13.61], [6.63, 9.93, 2.83], [4.61, 9.43, 7.71], [13.79, 5.55, 0.9], [11.92, 11.18, 7.26], [6.29, 4.04, 10.9], [10.78, 9.32, 10.85], [0.72, 2.56, 3.54], [11.0, 8.89, 3.37], [5.27, 8.59, 13.49], [0.28, 8.57, 12.14], [4.66, 4.34, 13.32], [12.82, 1.37, 1.86]]}}, "density": {"method": "The volume that VASP's r²SCAN+rVV10 gave after the learned potential's quench.", "known_error": "It was about 4% under the measured density in 32 chalcogenide glasses and films.", "g_per_cm3": 4.17}, "thermal_conductivity": {"method": "Calculated by the harmonic theory of Allen and Feldman, in r²SCAN+rVV10 without spin, by our plane-wave PAW DFT code. That relaxed the cell's atoms again at its volume, to 0.003 eV/Å, and found its force constants by perturbation theory, at 300 eV and Γ. They were interpolated to 4×4×4 wavevectors, with the long-ranged forces of the Born charges. A mode's diffusivity sums its couplings to the others by the heat flux, and we gave that sum's delta function a Gaussian's standard deviation of 0.45 meV, which is four spacings of the lower half of the modes. The modes have Bose–Einstein statistics, and the structure is frozen at every temperature. Anharmonicity, the long free paths of sound waves, any electrons' heat and a film's interfaces are left out.", "known_error": "It usually reads low, and it failed its check on changes. For about 35 chalcogenide glasses and films at room temperature, it gave a median of about 0.75 of the measured value, and 0.6 to 1.15 for eight in ten. Most bulk selenides read about 0.7, as did Ge₂Sb₂Te₅, the best-measured film, while one laboratory's films and two Te-rich glasses mostly read high. It followed the changes among bulk Ge–Ga–Se glasses, but among like tellurides it did worse than assuming none. Other temperatures are unchecked, and many such glasses soften or crystallise below 600 K.", "at_300_k_w_per_m_k": 0.157, "along_x_y_and_z_at_300_k_w_per_m_k": [0.163, 0.122, 0.186], "by_temperature_w_per_m_k": {"100 K": 0.138, "150 K": 0.148, "200 K": 0.153, "250 K": 0.156, "300 K": 0.157, "400 K": 0.159, "500 K": 0.16, "600 K": 0.16}}, "dielectric_response": {"method": "Perturbation theory in r²SCAN+rVV10 by our DFT code, on one shifted k-point, with the ions' part from the harmonic modes at Γ. One soft mode can dominate that part in a cell.", "known_error": "These weren't checked against measurements, and defect levels in a quenched cell's gap can inflate them. In 99 chalcogenide cells the electronic constant was a median 6% above that of a method in VASP, and the static one 9%. In this cell, the program warned that the k-points may be too few for this response.", "electronic_dielectric_constant": 9.41, "static_dielectric_constant": 16.8, "mean_born_charges_e": {"Ge": 2.38, "S": -1.81, "Te": -0.66}}, "run_times": ["r²SCAN+rVV10 relaxation, perturbation theory with a field and Allen–Feldman sums in our DFT code (100 atoms): 777 s on 16 vCPUs (AMD EPYC)."]}